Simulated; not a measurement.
{"formula": "Y13Al2", "space_group": "P-1", "property": "altermagnetism and spin splitting", "method": {"name": "r²SCAN", "program": "dft", "known_error": "Its classing of a given order agreed with a second analysis for all 137 antiferromagnets in our tests, so it is as sure as the calculated order and structure."}, "notes": ["The remaining notes are on the crystal's structure and ground state.", "r²SCAN can give a metal moments that are too large, or that the real one lacks, and can choose the wrong order."], "values": {"is_altermagnet": false, "largest_spin_moment_within_a_sphere_μB": 0.2}, "structure": {"cell": {"a": 6.699, "b": 8.537, "c": 9.159, "alpha": 64.33, "beta": 89.34, "gamma": 80.31}, "sites": [["Y", "1a", 0, 0, 0], ["Y", "2i", 0.0344, 0.5041, 0.6959], ["Y", "2i", 0.229, 0.0047, 0.5784], ["Y", "2i", 0.2546, 0.1995, 0.162], ["Y", "2i", 0.2765, 0.6425, 0.9643], ["Y", "2i", 0.4433, 0.1735, 0.8179], ["Y", "2i", 0.4759, 0.3952, 0.3862], ["Al", "2i", 0.1618, 0.7785, 0.3566]], "relaxed_in": "r²SCAN", "starting_structure": "a calculated one from the Alexandria database"}, "ground_state": {"method": "r²SCAN", "program": "dft", "energy_above_hull_meV_per_atom": 103, "magnetic_order": "antiferromagnetic"}, "notes_on_the_results": {"notes": ["In the calculated order, spins are opposed in all of the Y5–Y5 pairs at 3.40 Å and in all at 4.65 Å. An element's sites are numbered as they come in the structure. The real crystal's pattern can be another.", "It isn't an altermagnet, since an inversion takes one spin's atoms to the other's, which makes the two spins' bands the same at every k-point. None of the orders that were searched is one."]}}